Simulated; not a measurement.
{"formula": "CrSbF4", "space_group": "Pmn2_1", "property": "altermagnetism and spin splitting", "method": {"name": "r²SCAN+U (U = 1 eV on Cr)", "program": "dft", "known_error": "Its classing of a given order agreed with a second analysis for all 137 antiferromagnets in our tests, so it is as sure as the calculated order and structure."}, "notes": ["These values belong to the calculated collinear order, which may well not be the real one, and another order would have others.", "In the calculated order, spins are opposed in all of the Cr–Cr pairs at 3.89 Å and in none at 5.23 Å. The real crystal's pattern can be another.", "The values leave out spin–orbit coupling.", "The remaining notes are on the crystal's structure and ground state.", "In our tests on five chlorides and bromides, the gap in r²SCAN with a U was up to 1.5 eV too narrow. We have tested no fluoride, whose gap may be several eV too narrow.", "r²SCAN+U can choose the wrong magnetic order, or give one to a crystal that really has none."], "caution": "The crystal's structure or ground state is in some doubt; see the notes after the results.", "values": {"is_altermagnet": false, "largest_spin_moment_within_a_sphere_μB": 2.75, "best_other_order_less_best_altermagnet_meV_per_magnetic_atom": -30}, "structure": {"cell": {"a": 8.06, "b": 3.888, "c": 6.484}, "sites": [["Cr", "2a", 0, 0.0989, 0], ["Sb", "2a", 0, 0.8412, 0.4191], ["F", "2a", 0, 0.1263, 0.676], ["F", "2a", 0, 0.5987, 0.0011], ["F", "4b", 0.2397, 0.0957, 0.9862]], "relaxed_in": "r²SCAN+U (U = 1 eV on Cr)", "starting_structure": "a calculated one from the Alexandria database"}, "ground_state": {"method": "r²SCAN+U", "program": "dft", "energy_above_hull_meV_per_atom": 292, "magnetic_order": "antiferromagnetic"}, "notes_on_the_results": {"notes": ["It isn't an altermagnet, since a translation takes one spin's atoms to the other's, which makes the two spins' bands the same at every k-point. Of the orders that were searched, the best altermagnet lies 30 meV per Cr higher. That compares the best order of each sort on the structure and k-points of the search's rougher runs, and so leaves out what each gains by relaxing.", "The remaining notes are on the crystal's structure and ground state.", "Started from a learned potential's guess instead, DFT relaxes the crystal into another form, with space group Pnnm and 16.69 Å³ per atom, which is 6 meV per atom lower, and which the energy above the hull doesn't count."]}}